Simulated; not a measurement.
{"formula": "SrLaIr4", "space_group": "F-43m", "property": "Mössbauer parameters", "of": {"nucleus": "193Ir"}, "method": {"name": "r²SCAN", "program": "dft", "known_error": "These runs use the DFT code's usual PAW data, as the ground state did."}, "notes": ["The hyperfine field rests on the calculated magnetic order, leaves out its orbital and dipolar parts, which can be as large, and isn't given as a value. It has hardly been tested at this nucleus, and may be several times off.", "Spin–orbit coupling is left out, which can move the gradients at and beside Ir. In our tests it moved some heavy elements' by next to nothing, and Bi's in Bi₂Se₃ by over half.", "The gradients are those of the magnetic state, whose order, uneven filling of the orbitals or slight distortion can give a site a gradient or an asymmetry that the structure's symmetry forbids."], "caution": "The crystal's structure or ground state is in some doubt; see the notes after the results.", "values": {"sites": {"Ir": {"isomer_shift_mm_per_s": 1.16, "quadrupole_splitting_mm_per_s": -3.49, "Vzz_1e21_V_per_m2": -22.7, "asymmetry": 0, "Vzz_axis": "along ⟨111⟩", "contact_hyperfine_field_T": null}}}, "structure": {"cell": {"a": 7.701}, "sites": [["Sr", "4a", 0, 0, 0], ["La", "4c", 0.25, 0.25, 0.25], ["Ir", "16e", 0.6251, 0.6251, 0.6251]], "relaxed_in": "r²SCAN", "starting_structure": "a calculated one from the Alexandria database"}, "ground_state": {"method": "r²SCAN", "program": "dft", "energy_above_hull_meV_per_atom": 17, "magnetic_order": "ferromagnetic", "kind_of_order_is_decided_in_this_method": false}, "notes_on_the_results": {"notes": ["The parameters are for atoms at rest. Velocities are for the γ ray of 73 keV. The splitting has the sign of eQVzz, for the ground level's tabulated quadrupole moment Q of +751 mb (Stone, IAEA, INDC(NDS)-0833, 2021).", "At Ir the calculation gives a contact hyperfine field of −3.9 T, counted as positive along the crystal's net spin moment.", "By Löwdin's projections in the DFT code, Ir's d orbitals hold 7.98 electrons, and dxy + dx²−y² − (dxz + dyz)/2 − dz² is +0.31, with z along the axis of Vzz. These counts move charge from anions to cations, so they compare only between sites with like neighbours, and to about 0.03 electron. A positive imbalance makes Vzz more positive, but uneven p orbitals, which aren't counted, often outweigh it.", "The isomer shift is against Ir metal, from the density at the nucleus by a straight line that is fitted to the measured shifts of 7 sites. So few sites make the known error itself unsure, and five of them are complex ions, which we calculated in salts of our own choice.", "The remaining notes are on the crystal's structure and ground state.", "The magnetic order is undecided, since the lowest states are too close to rank with confidence. DFT often gives a metal weak moments that the real one lacks, so this one's may not be real.", "The moments vanish in a run with spin–orbit coupling, so the magnetic order that is given may exist only without it."]}, "run_times": {"this_property": ["r²SCAN single point with electric field gradients (6 atoms, 15×15×15 k-mesh, spin-polarised): 2.2 min on 4 vCPUs (Intel Xeon).", "r²SCAN single point with electric field gradients on a coarser k-mesh as a check (6 atoms, 12×12×12 k-mesh, spin-polarised): 75 s on 4 vCPUs (Intel Xeon).", "r²SCAN single point (6 atoms, 9×9×9 k-mesh, spin-polarised): 48 s on 4 vCPUs (AMD EPYC).", "Together these used 17 vCPU-minutes."]}}